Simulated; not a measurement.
{"formula": "Mn5Co6Ge", "space_group": "Immm", "property": "magnetic moments under pressure", "method": {"name": "r²SCAN, from cells of slightly less and more volume with the shape and atoms relaxed, at 0 K", "program": "dft", "known_error": "In our tests of r²SCAN on three strongly magnetic metals, the net moment's fall with pressure was within 12% of the measured one in two of them, but three times too small in YFe₂, and in 29 crystals whose d ln m/d ln V was 1 or more, another meta-GGA found no magnetic order in half, and typically differed by a factor of two in the rest."}, "notes": ["r²SCAN can give V, Cr or Mn moments that are too large, or that the real metal lacks, and may then make it far too soft. In one test, on ten metals in which a third or more of the atoms were of those elements and had at least 1 μB, three bulk moduli were 24 to 43% below the measured ones, and the rest within 18%.", "The remaining notes are on the crystal's structure and ground state.", "r²SCAN puts the magnetic metals Cr, Fe and Co too low in energy beside many of their compounds, so one that has been made can seem unstable, most of all where that element is among its competing phases.", "r²SCAN can give a metal moments that are too large, or that the real one lacks, and can choose the wrong order.", "r²SCAN's large moments on Mn made several metals' volumes over 5% too large in our tests."], "values": {"log_moment_slope_with_log_volume": 0.25, "hydrostatic_bulk_modulus_GPa": 206}, "structure": {"cell": {"a": 4.013, "b": 5.69, "c": 12.062}, "sites": [["Mn", "2a", 0, 0, 0], ["Mn", "4i", 0, 0, 0.3332], ["Mn", "4j", 0.5, 0, 0.1667], ["Co", "4h", 0, 0.251, 0.5], ["Co", "8l", 0, 0.2497, 0.1672], ["Ge", "2d", 0.5, 0, 0.5]], "relaxed_in": "r²SCAN", "starting_structure": "a calculated one from the Alexandria database"}, "ground_state": {"method": "r²SCAN", "program": "dft", "energy_above_hull_meV_per_atom": 46, "magnetic_order": "ferromagnetic"}, "notes_on_the_results": {"notes": ["With 2% less and more volume (steps of 0.02 in ln V), and the shape and atoms relaxed, in the same magnetic order, the pressure changes by +4.34 and −3.92 GPa, which is a bulk modulus of 206 GPa. Each 1% of volume changes a by 0.33%, b by 0.34% and c by 0.33%.", "The integral of the spin density's size, which is 1.97 μB per atom, changes by −0.49% when squeezed and by +0.52% when stretched, so d ln m/d ln V is 0.25. The net moment changes by −0.001 and +0.004 μB per formula unit."]}, "run_times": {"this_property": ["r²SCAN relaxation in a fixed cell, 6 runs (12 atoms, 576 k-points, spin-polarised): from 24 s (1 step) to 37 s (3 steps) on 16 vCPUs (AMD EPYC), summing to 3.1 min."]}}